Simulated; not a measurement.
{"film": "amorphous In–Ga–Zn oxide (In:Ga:Zn = 4:1:1)", "defect": "an added water molecule", "series": "Water molecules in amorphous In–Ga–Zn oxide (In:Ga:Zn = 4:1:1), from site to site", "method": "Plane-wave PAW DFT in our DFT code, at the one k-point (¼, ¼, ¼) and at the film's own fixed lattice. r²SCAN found the structures, with the middle of a smooth cutoff at 330 eV in the searches and then at 540 eV. HSE06, DD-PBE0 and HISS are single points at those structures, at 510 eV. DD-PBE0 has 1/ε∞ = 0.257 of exact exchange, by the film's calculated ε∞, and HISS is a double range-separated hybrid. An even number of electrons was relaxed without spin, and then tested for a lower magnetic state in r²SCAN, but not in the hybrids. \"HSE06, relaxed\" is no single point, but has each structure converged again in HSE06. At each charge DFT relaxed starting structures about the site. Where a first round of those gave a form of the wanted sort, with an even number of electrons, a learned potential proposed more. The lowest form of that sort was taken, which needn't be the lowest in the cell. Where hops were searched, it then settled, step by step, into any lower minimum that it reaches with its charge kept, either over less than 0.2 eV or, if that minimum is no hop away, by a way no higher than its lowest hop. The film wasn't annealed about it. Only the neutral molecule was searched, whole or split into two hydroxyls. For those, each H in turn was also tried on every O within 6 Å of the chosen one, so they needn't be neighbours. The first starts lay within about 3.5 Å of the chosen O, and were followed wherever they relaxed to. No dispersion correction was added, which would lower a molecule's energy in the film. Its turning and rattling are treated as harmonic vibrations, which is crude in a wide void. A formation energy counts from the free molecule at rest. The edges are from a 2×2×2 mesh through Γ. Electrons that spread over more than a quarter of the atoms are the band's, and give no value. Atoms' charges and spins, lengths and harmonic wavenumbers are r²SCAN's, the last with all but the defect's own atoms held. A free energy adds the ideal gases, those atoms' modes and an O₂'s spin states, less the chosen O's three modes for each O of the film that those atoms include or replace, and no other change in the film's vibrations or edges. To see whether the glass itself had relaxed, each of r²SCAN's forms was undone and relaxed, which can miss a gain. A form one hop away wasn't, and may include one. It's the end of a hop that was recorded, and others may end lower. In, Ga and Zn count as bonded to O, F or N within 2.65, 2.35 and 2.5 Å, and to Cl within 0.35 more. Two anions are bonded within 2.1 Å, or 2.3 with Cl. A metal's count of O leaves out an added O₂. Its bond to O is broken or made if it passes that length by 0.15 Å on both sides. Coordinates are in Å from the middle of the defect's anions, or from the O that has most of a lone hole, as are a form's distances to the chosen site and to other forms. The film's change leaves out any atom that is added or taken out, with its bonds.", "film's_making": "The film is modelled by 7 cubic, periodic and stoichiometric cells of 174 atoms, with no surface and no hydrogen of their own. A learned potential cooled each from a melt, at 10 K/ps from 1,900 to 700 K, at no pressure. 1 more of this film's cells was dropped for beginning to crystallise. r²SCAN relaxed the cells to zero pressure, though a cube keeps a shear stress of about 1 GPa, and aged them: it put a vacancy (neutral, and +2) or a proton at each O, or a hydride beside each metal atom, relaxed, undid that and relaxed again, and kept any form that was over 0.04 eV lower with no O–O or metal–metal bond. A wider search can still find lower ones. A sputtered or ALD film isn't made so, and its structure may differ.", "known_errors": "At 30 sites of ten such defects in three compositions, r²SCAN's search was repeated with up to twice the starts and other random shakes. Of their 55 forms, 51 kept their energy within 0.05 eV. The other four differed by 0.3 to 0.5 eV (20 to 35% of r²SCAN's mean gap), two each way, so a search can miss a lower form. In cells four times as large, relaxed again in r²SCAN at the lower cutoff and with no new search, 55 formation energies moved by 0.13 eV, and 39 levels by 0.12 (root mean squares; both about 9% of that gap). Those of charged added O, of two holes and of two trapped electrons moved by up to 0.5. At the same structures, 16 r²SCAN levels differed in VASP by 0.04 eV, and 47 formation energies by 0.08 (root mean squares; 3 and 6% of that gap).", "lab_check": "No energy or level of this defect in an amorphous film was compared with a measurement, so those and their trends with composition are unchecked. In crystals, the enthalpies of making Zn(OH)₂, GaOOH and In(OH)₃ from their metals' oxides and water vapour were compared with measured ones, at 298 K and with r²SCAN's harmonic modes. HSE06's were 20% off (0.14 eV for each H₂O; a root mean square), within our bar of 0.2 eV, DD-PBE0's 19%, HISS's 18% and r²SCAN's 6%. HSE06's changes between metals were off by 97% of the measured changes (0.2 eV), which misses our bar of 50%, mostly as it binds GaOOH's water too weakly. The other hybrids' were about as far off, and r²SCAN's by 25%.", "cell": {"atoms": "In48 Ga12 Zn12 O102", "side_Å": 13.17, "film's_density_g/cm³": 6.37}, "site": "cell 5, site 124, an O that was chosen beside its cell's widest void", "cell's_gap_eV": {"r²SCAN": 1.22, "HSE06": 2.22, "DD-PBE0": 2.98, "HISS": 3.11, "HSE06, relaxed": 2.3}, "charges": [{"charge": "0", "starting_structures": "168", "it_is": "two hydroxyls", "its_anions": [{"atom": "O", "its_metals_(and_how_many_O_each_has)": "In at 2.17 Å (5 O), In at 2.22 Å (6 O), In at 2.26 Å (6 O)", "Bader_charge_e": -1.29}, {"atom": "O", "its_metals_(and_how_many_O_each_has)": "In at 2.24 Å (6 O), In at 2.24 Å (6 O)", "Bader_charge_e": -1.29}], "hydrogen": [{"nearest_O_Å": 0.985, "next_O_Å": 1.79, "between_those_O_Å": 2.77, "nearest_O's_metals": "In at 2.24 Å (6 O), In at 2.24 Å (6 O)", "other_H_Å": 6.563, "Bader_charge_e": 0.59}, {"nearest_O_Å": 0.995, "next_O_Å": 1.79, "between_those_O_Å": 2.77, "nearest_O's_metals": "In at 2.17 Å (5 O), In at 2.22 Å (6 O), In at 2.26 Å (6 O)", "other_H_Å": 6.563, "Bader_charge_e": 0.63}], "from_the_chosen_site_Å": 1.5, "film's_change": {"furthest_move": "In by 1.94 Å", "move_over_0.5_Å": "4 In and 7 O", "bonds_broken": "6 In–O and 1 Ga–O", "bonds_made": "7 In–O and 1 Zn–O"}, "its_own_atoms'_wavenumbers_cm⁻¹": [3312, 3154, 1186, 1056, 964, 687, 437, 384, 374, 315, 290, 183], "formation_energy_eV": {"r²SCAN": -1.65, "HSE06": -1.16, "DD-PBE0": -1.17, "HISS": -1.1}, "to_add_for_a_free_energy_eV": {"against": "0.01 bar of H₂O"}, "lowest_form_of_the_other_sort": {"it_is": "a whole molecule", "its_anions": [{"atom": "O", "its_metals_(and_how_many_O_each_has)": "In at 2.29 Å (6 O)", "Bader_charge_e": -1.29}], "hydrogen": [{"nearest_O_Å": 0.99, "next_O_Å": 1.86, "between_those_O_Å": 2.85, "nearest_O's_metals": "In at 2.29 Å (6 O)", "other_H_Å": 1.599, "Bader_charge_e": 0.62}, {"nearest_O_Å": 1.031, "next_O_Å": 1.51, "between_those_O_Å": 2.54, "nearest_O's_metals": "In at 2.29 Å (6 O)", "other_H_Å": 1.599, "Bader_charge_e": 0.63}], "from_the_chosen_site_Å": 3.29, "film's_change": {"furthest_move": "O by 0.55 Å", "move_over_0.5_Å": "1 O"}, "its_own_atoms'_wavenumbers_cm⁻¹": [3246, 2476, 1669, 1170, 890, 809, 331, 240, 184], "formation_energy_eV": {"r²SCAN": -1.25, "HSE06": -0.92, "DD-PBE0": -0.94, "HISS": -1.01, "HSE06, relaxed": -0.92}, "to_add_for_a_free_energy_eV": {"against": "0.01 bar of H₂O", "100 °C": 0.83}}}], "two_hydroxyls_over_the_whole_molecule_eV": {"r²SCAN": -0.4, "HSE06": -0.24, "DD-PBE0": -0.24, "HISS": -0.09}, "notes": ["At charge 0, relaxing in HSE06 led to another structure, with a move of 0.8 Å, so that has no value.", "At charge 0, the film doesn't go back once the defect is undone, but in r²SCAN stays 0.07 eV over where it began."], "note_on_the_runs": "A run of rough relaxations has up to four, with the time of all and the steps of the longest.", "run_times": ["rough r²SCAN relaxations of a search, in our DFT code, 46 runs (174 to 177 atoms): 151 to 3,202 s each on 4 vCPUs (AMD EPYC, Intel Xeon).", "relaxations with a learned potential, and not DFT (177 atoms): 7 s on one shared H100.", "r²SCAN relaxation and single point, in our DFT code, 3 runs (174 to 177 atoms): 175 to 357 s each on 8 vCPUs (AMD EPYC, Intel Xeon).", "single points in HSE06, DD-PBE0, HISS, with the search for lower states, in our DFT code, 2 runs (177 atoms): 44 to 57 s each on one H100.", "HSE06 relaxation and single point, in our DFT code, 2 runs (177 atoms): 33 to 36 s each on one H100.", "r²SCAN force constants by finite differences, in our DFT code, 3 runs (174 to 177 atoms): 292 to 1,313 s each on 8 vCPUs (AMD EPYC, Intel Xeon).", "the molecule H₂O in each method, with its modes, in our DFT code (3 atoms): 562 s on 8 vCPUs (Intel Xeon).", "rough r²SCAN relaxations of a search, in our DFT code (174 atoms): 53 s on 8 vCPUs (AMD EPYC).", "r²SCAN relaxation and single point, in our DFT code (174 atoms): 18 s on one H200.", "single points in HSE06, DD-PBE0, HISS, with the search for lower states, in our DFT code (174 atoms): 40 s on one H200.", "HSE06 relaxation and single point, in our DFT code (174 atoms): 23 s on one H200.", "single points in r²SCAN, HSE06, DD-PBE0, HISS, with the search for lower states, in our DFT code (174 atoms): 136 s on one H200.", "single points in HSE06, with the search for lower states, in our DFT code (174 atoms): 39 s on one H200."]}